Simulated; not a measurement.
{"formula": "SrSb", "space_group": "P6_3/mmc", "property": "optical response and colour of a metal", "method": {"name": "r²SCAN+rVV10", "program": "dft", "known_error": "In our tests on 21 metals, its reflectance near 633 nm missed the measured one by 4 percentage points in the median, but by 19 to 28 in copper, TiN and AuAl₂, and in an earlier test by 38 in VN."}, "notes": ["The spectrum is that of independent particles, without local fields or spin–orbit coupling. The free electrons' damping isn't calculated, but taken as 0.1 eV. The transitions between bands are smeared by 0.1 eV, and their lifetimes, which would smooth peaks and dips, are left out.", "The lowest plasmon is taken as the first energy at which ε₁ rises through zero with an ε₂ under 2, or under 5 if that zero is sharp. The strongest peak of energy loss can lie far higher. Over 8 eV ε₁ often grazes zero, so the plasmon can be many eV wide, and another zero could have counted. Its energy hasn't been tested against measurement."], "caution": "Some of these results are doubtful; see the notes after them.", "structure": {"cell": {"a": 5.107, "c": 6.515}, "sites": [["Sr", "2c", "1/3", "2/3", 0.25], ["Sb", "2a", 0, 0, 0]], "relaxed_in": "r²SCAN+rVV10", "starting_structure": "a calculated one from the Alexandria database"}, "values": {"unscreened_plasma_energy_of_free_electrons_eV": 4.32, "least_unscreened_plasma_energy_over_polarisations_eV": 0.97, "polarisation_of_plasmon_and_onset": "along c", "lowest_plasmon_eV": 11.67, "interband_onset_eV": 1.81, "reflectance_percent": {"450 nm": 41, "550 nm": 40, "633 nm": 32, "650 nm": 33}, "permittivity_at_633_nm": {"ε1": 4.8, "ε2": 2.5}, "dip_in_reflectance": {"wavelength_nm": 640, "reflectance_percent": 32}, "interband_ε2": {"0.5 eV": 0.0, "0.75 eV": 0.01, "1 eV": 0.06, "1.25 eV": 0.1, "1.5 eV": 0.14, "2 eV": 2.8, "3 eV": 2.6, "5 eV": 9.5}, "colour_CIELAB": {"L*": 69, "a*": -6, "b*": -2, "C*": 6}, "sunlight_absorbed_by_an_opaque_piece_percent": 58, "daylight_through_a_10_nm_film_percent": 56, "width_of_hyperbolic_range_eV": 1.47, "absorption_of_a_small_sphere_in_water_um2_per_um3": {"400 to 700 nm": 23, "700 to 1350 nm": 0.76}, "mean_interband_ε2_from_800_to_2500_nm": 0.06}, "ground_state": {"method": "r²SCAN+rVV10", "program": "dft", "energy_above_hull_meV_per_atom": 18, "magnetic_order": "none"}, "notes_on_the_results": {"notes": ["A reflectance is a flat surface's at normal incidence, and the colour is that of its mirror reflection in daylight. They and ε are means over polarisations. The film is free-standing, and the sunlight is AM1.5G. The sphere is far smaller than the wavelength, and a value for a range is a mean over photon energy. The dip is the lowest clear local minimum from 390 to 750 nm, and its place is only rough.", "The crystal is so anisotropic that the film is calculated from the whole tensor of ε, and not from its mean. The film's value is the daylight that passes through flat grains which are much wider than the wavelength, averaged over all their orientations, for unpolarised light that falls face on. A single crystal 10 nm thick would pass 48 to 74%, depending on its orientation. A film whose grains are far smaller than its thickness would pass 54%, by Bruggeman's effective medium. We haven't tested either model of the grains against a measured film, and grains of a size between them can give a value outside both.", "The free electrons' plasma energy is 4.32 eV (1.0 across c and 7.3 along c). The plasmon is given for light polarised along c, where the crystal conducts best. That polarisation's ε₁ first rises through zero at 3.33 eV, but with an ε₂ of 2.5 that is too damped to count as a plasmon. With such a loss a zero counts only if its width is under a fifth of its energy, and this one's width is 1.36 eV. The lowest zero that is sharp, or has little loss, is the plasmon at 11.67 eV. By axis, the lowest plasmons are: 0.36 eV across c and none under 8 eV (a zero at 3.33 eV is too damped) along c.", "Up to 8 eV, the mean ε₂ of the transitions between bands has local peaks of 3.6 at 2.6 eV, 11 at 4.0 eV, 10 at 4.9 eV and 5.3 at 7.1 eV. For light polarised along c, the ε₂ of the transitions between bands first reaches 1 at 1.81 eV. A clear window, in which it stays under 1 just above the plasmon, is looked for only where the plasmon lies under 5 eV.", "At 633 nm, by axis, ε is 8.7 + 0.44i across c and −3.1 + 6.8i along c. Depending on the polarisation, it reflects 24% across c and 48% along c, a contrast of 24 points.", "Between 0.5 and 5 eV, a small sphere of it in water absorbs with its most prominent peak at 2.90 eV, where its cross-section for each volume is 54 μm² per μm³ and ε is −3.1 + 2.0i for the polarisation that absorbs most. The sphere's plasmon needs ε₁ near −3.5 and a small ε₂.", "From 0.41 eV to 1.88 eV the crystal is hyperbolic: ε₁ is negative for one polarisation and positive for another, and in both larger in size than ε₂. The loss matters least at 1.39 eV, where ε is 7.2 + 0.19i across c and −21 + 2.1i along c. Its lower end is set by the positive ε₁, and just beyond it ε is 1.3 + 1.4i across c. Its upper end is set by the negative ε₁, and just beyond it ε is −3.7 + 4.1i along c. The next widest such range is from 2.19 to 3.03 eV.", "Its free electrons move almost only along one direction. Such a metal often opens a gap by a Peierls distortion, which needs a larger cell or less symmetry than the relaxation allows.", "The remaining notes are on the crystal's structure and ground state.", "The crystal lies 18 meV per atom above another structure of this formula, one built by analogy with a form of SrAs, in space group P-62m.", "Spin–orbit coupling takes the ground state's density of states at the Fermi level from 0.25 to 0.32 per eV per atom."]}, "run_times": {"this_property": ["r²SCAN+rVV10 single point with independent-particle optics (4 atoms, 567 k-points, 75 bands, k·p interpolation between the k-points): 34 s on 4 vCPUs (AMD EPYC)."]}}